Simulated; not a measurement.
{"film": "amorphous Y₂O₃", "gas": "HCl", "bond": "Y–O", "reaction": "Y–O + HCl → Y–Cl + H–O", "method": "Plane-wave PAW DFT in VASP 6.6.1, at Γ, in fixed periodic cells with one molecule and no spin. The learned potential PET-MAD, with D3(BJ), proposed paths from each bond's roomiest sides, chose the bonds that DFT repeats, and chose the optimiser's steps. r²SCAN+rVV10 converged every minimum and saddle on its own forces at 400 eV, and relaxed down both sides of each saddle. Vibrations, and the energies that an outcome or a doubt quotes, are also at those settings. The other energies are single points at those structures, at 600 eV and with harder PAW datasets for most non-metals, in r²SCAN+rVV10, r²SCAN, rev-vdW-DF2 and PBE0-D3(BJ), of which the last three may prefer other structures. The top and the products were also tried as a triplet and with opposed spins, in r²SCAN+rVV10.", "cells": "The film is modelled by 6 periodic cells, with no surface, which were chosen from 12 for a low energy and a wide gap. First the learned potential PET-MAD-S 1.6 quenched them from the melt at a median of about 600 K/ps, with springs to keep hot anions from pairing. r²SCAN, in an earlier build of our DFT code, then aged each by keeping whichever of over 100 local disturbances lowered it, and r²SCAN+rVV10 relaxed it to zero stress. This record uses 3 of them, with their atoms relaxed again in VASP.", "atoms_in_a_cell": {"O": 63, "Y": 42}, "check_against_measurements": "These reactions missed our check against the literature, which is thin, and covers only H₂O and H₂ at Si–O, Ge–O, Si–Si and Si–N. With zero-point energies, r²SCAN+rVV10's lowest energies of reaction were 0.5 to 1.6 eV under four measured enthalpies, in silica, a sodium silicate and amorphous silicon, with one sign right. That mean error of 1.1 eV, or 530% of their size, misses both our first mark of 35% and the looser 0.3 eV that replaced it. Looking afterwards, we found each measured value between our lowest and typical ones, so these quickly made cells' most strained bonds are probably weaker than those that such measurements see. Only two of three measured orders were right, as H₂ came out harder to free from silicon than from its nitride. Two barriers met their mark of 25% on average, which says little: H₂'s release from silicon was 36% too high, and SiO₂'s typical barrier for H₂O matched a value that a model only extrapolates from the growth of cracks.", "known_errors": "In 14 such reactions of small molecules, all four functionals put the top too low against CCSD(T), by 0.16 to 0.23 eV on average (12 to 18%). So their agreement doesn't bound the error, and a rate may be 10³ to 10⁴ times too high at 25 °C, though tunnelling would raise the true one. Their energies of reaction were 0.03 to 0.05 eV off (4 to 8%). At 26 bonds in films, none of them a sulphide or selenide, our second DFT code agreed in r²SCAN+rVV10 to about 0.01 eV (1 to 2%). So did a 2×2×2 mesh, but for In₂O₃ and silicon's Si–Si, where it was 0.05 to 0.08 eV higher (3 to 13%). The search can miss the molecule's lowest pose near a bond, which leaves a barrier too low. The rest is by the learned potential. In a cell twice as wide, tops moved by 0.05 eV on average (3%) and products by 0.08 eV (13%), mostly down. The choice of random bonds leaves a typical value unsure by about 0.2 eV (11% of a top, and 27% of an energy of reaction), and a lowest value depends on these cells' few most strained bonds. The search is less sure in a film with a metal. In three of six such cases, twice the effort found a top or products 0.3 to 0.4 eV lower (about half the lowest values' mean size). It moved medians by up to 0.4 eV (45% of their mean size) for H₂O, and by up to 1.9 eV (160%) for HBr in Al₂O₃, so a large molecule's typical values in a dense film mean little.", "definitions": "The molecule H–Y splits across one of the film's bonds M–X, to give M–Y and X–H. Here M is Y, X is O, and Y is the molecule's Cl. At a metal, Y usually ends among several cations, of which M is only one and needn't be the nearest, so a film's different bonds can give much the same products. Energies over the free gas include the strain of making room in a cell of fixed volume, which a surface would spare, and which can outweigh the bonds' own energies in a dense film or for a large molecule. The molecule reacts alone, inside the film. A second molecule, a surface, a charge or a radical can lower the barrier greatly. Other reactions, as where H goes to an atom that isn't bonded to M, weren't searched, and may be easier or end lower. These products too may lie lower once they have moved further apart. The top is the path's highest saddle, and the barrier counts from the lowest minimum found before it, which is usually the intact molecule near the bond or bound to M. Its way through the film to that minimum isn't included, and may be the slower step. The potential also proposed other forms of the molecule and of the products near the path's two ends, and the ways between those and the path weren't followed. The energy of reaction is that of the products' lowest form found. Where the film relaxed lower once the gas was taken away, energies count from that. Rates are for one bond, by harmonic transition-state theory, with no tunnelling or back reaction. Only the molecule, M, X and X's own H vibrate, none more softly than 60 cm⁻¹. A prefactor goes with the barrier as given, and so holds the zero-point term. The rate at 1 bar is the rate once there times the chance that a molecule is there, in equilibrium with an ideal gas, and free energies have each gas at 1 bar. The film needn't last at these temperatures.", "search": "The cells have 736 such bonds. The potential searched 24 at random, and 24 more whose tops or products were their cell's lowest in a quicker look at the rest. At the random ones it found the molecule falling apart once it was put there at 24. Those counts aren't DFT's.", "summary_eV": {"the lowest top over the free gas": {"note": "Of the 6 bonds studied, the molecule falls apart with no barrier once it's put there at 6. The lowest start with no barrier lies about 0.4 eV over the free gas, in r²SCAN+rVV10."}, "the barrier at the bond with the lowest top": {"note": "Of the 6 bonds studied, the molecule falls apart with no barrier once it's put there at 6."}, "the lowest energy of reaction": {"r²SCAN+rVV10": -2.1, "r²SCAN": -1.72, "rev-vdW-DF2": -1.83, "PBE0-D3(BJ)": -2.15, "note": "A rearrangement of the film's own is taken out of it. M and X stay bonded. With the gas taken from the path's start, the film relaxes to a form 0.20 eV over its first, so energies over the bare film may be too high by as much."}, "a typical top over the free gas": {"note": "Of the 3 typical bonds studied, the molecule falls apart with no barrier once it's put there at 3."}, "a typical barrier": {"note": "None is given at a metal, where it would mostly measure dragging a bound molecule from another cation to a crowded bond."}, "a typical energy of reaction": {"r²SCAN+rVV10": -0.51, "r²SCAN": -0.15, "rev-vdW-DF2": -0.27, "PBE0-D3(BJ)": -0.69, "note": "It's over 3 bonds. M and X stay bonded at 3 of them. A doubt at one of them: With the gas taken from the path's start, the film relaxes to a form 0.44 eV over its first, so energies over the bare film may be too high by as much."}}, "methods_agree_on": {"the sign of the lowest energy of reaction": true, "the sign of a typical energy of reaction": true, "the order of their energies of reaction": true}, "bonds": [{"cell": 1, "atoms_M_and_X": [90, 25], "chosen_for": "low products", "outcome": "Once put beside the bond, the molecule falls apart with no barrier. It was let go from a structure that the potential had relaxed with the molecule held together, which is no minimum, and which r²SCAN+rVV10 at 400 eV puts about 2.2 eV over the free gas. The products' lowest form is 0.27 eV under the path's own end. By its atoms' positions, the film at the products is in another of this cell's known forms, which with no gas lies 0.20 eV under this bond's reference, so that energy counts from that form. The steps' energies, and any difference from the path's start or end, don't allow for that. M and X stay bonded in the products.", "over_the_free_gas_and_the_bare_film_eV": {"products": {"r²SCAN+rVV10": -2.1, "r²SCAN": -1.72, "rev-vdW-DF2": -1.83, "PBE0-D3(BJ)": -2.15}}, "r²SCAN+rVV10": {"zero-point_energies_to_add_eV": {"products": 0.17}, "bare_film": {"M's_neighbours_Å": "O 2.22, O 2.27, O 2.33, O 2.37, O 2.42, O 2.74, O 2.81", "X's_neighbours_Å": "Y 2.21, Y 2.21, Y 2.27, Y 2.46", "angles_at_X_from_M_degrees": [93, 123, 133], "distances_Å": {"M–X": 2.27}, "Bader_charges": {"M": 2.25, "X": -1.45}, "gap_at_Γ_eV": {"r²SCAN+rVV10": 4.28, "PBE0-D3(BJ)": 6.05}}, "products": {"distances_Å": {"M–X": 2.29, "M–Y": 2.9, "Y–H": 4.07, "X–H": 0.98}, "Bader_charges": {"M": 2.2, "X": -1.41, "Y": -0.79, "H": 0.6}, "Y's_neighbours_Å": "Y 2.67, Y 2.81, Y 2.81, Y 2.90", "other_bonds_changed": {"made": {"O–Y": 21, "Y–Cl(Y)": 3}, "parted": {"O–Y": 20, "O(X)–Y": 1, "O–Y(M)": 1}}, "gap_at_Γ_eV": {"r²SCAN+rVV10": 4.01, "PBE0-D3(BJ)": 5.78}}, "atoms_about_M_in_the_products_Å": "Y(M) 0.00 0.00 0.00; O 0.96 -1.74 1.03; O 0.93 -1.10 -1.72; O 1.17 1.19 1.55; O(X) -1.83 1.29 -0.49; O -1.92 -1.48 0.10; O 1.05 1.75 -1.38; H(H) -1.46 2.12 -0.84; Cl(Y) -1.14 0.09 2.67; Y -3.51 -0.09 -1.41; Y -0.19 2.73 2.64; Y -3.48 -0.84 1.78; Y -0.08 3.24 -2.65; O -1.85 3.82 -1.32; Y -3.46 3.01 -0.04; O -4.34 1.25 1.05; Y -1.26 -1.85 4.70; O -0.88 2.23 4.67", "rates": {"25 °C": {"free_energy_of_reaction_eV": -1.48}, "400 °C": {"free_energy_of_reaction_eV": -0.87}, "900 °C": {"free_energy_of_reaction_eV": -0.08}}}, "doubts": ["Some of these results are doubtful; see the notes after them."], "notes_on_the_results": {"doubts": ["With the gas taken from the path's start, the film relaxes to a form 0.20 eV over its first, so energies over the bare film may be too high by as much."]}}, {"cell": 1, "atoms_M_and_X": [98, 43], "chosen_for": "being typical", "outcome": "Once put beside the bond, the molecule falls apart with no barrier. It was let go from a structure that the potential had relaxed with the molecule held together, which is no minimum, and which r²SCAN+rVV10 at 400 eV puts about 1.7 eV over the free gas. M and X stay bonded in the products.", "over_the_free_gas_and_the_bare_film_eV": {"products": {"r²SCAN+rVV10": -0.38, "r²SCAN": -0.02, "rev-vdW-DF2": -0.14, "PBE0-D3(BJ)": -0.54}}, "r²SCAN+rVV10": {"zero-point_energies_to_add_eV": {"products": 0.17}, "bare_film": {"M's_neighbours_Å": "O 2.16, O 2.19, O 2.24, O 2.29, O 2.36", "X's_neighbours_Å": "Y 2.16, Y 2.30, Y 2.37, Y 2.45", "angles_at_X_from_M_degrees": [103, 116, 137], "distances_Å": {"M–X": 2.16}, "Bader_charges": {"M": 2.16, "X": -1.45}, "gap_at_Γ_eV": {"r²SCAN+rVV10": 4.28, "PBE0-D3(BJ)": 6.05}}, "products": {"distances_Å": {"M–X": 2.49, "M–Y": 2.74, "Y–H": 2.04, "X–H": 0.97}, "Bader_charges": {"M": 2.14, "X": -1.38, "Y": -0.79, "H": 0.56}, "Y's_neighbours_Å": "Y 2.57, Y 2.74, Y 2.77, Y 2.79, Y 3.23", "other_bonds_changed": {"made": {"O–Y": 4, "Y–Cl(Y)": 3}, "parted": {"O–Y": 5}}, "gap_at_Γ_eV": {"r²SCAN+rVV10": 4.26, "PBE0-D3(BJ)": 6.05}}, "atoms_about_M_in_the_products_Å": "Y(M) 0.00 0.00 0.00; O -0.76 1.19 1.59; O -1.42 1.19 -1.13; O 1.56 0.96 -1.18; O 1.23 -1.94 -0.24; H(H) -1.97 -1.44 0.00; O(X) -1.70 -1.57 -0.93; Cl(Y) -1.20 -1.58 1.89; Y -2.92 -0.03 -2.40; Y 0.71 -0.70 3.69; Y 0.22 -3.74 0.83; Y -0.49 -2.98 -2.53; O 1.28 -2.59 2.69; O -1.61 -1.43 -3.65; Y -3.56 -3.16 -0.57; O -4.23 -2.14 1.30; O -4.57 -1.41 -1.53; Y -3.26 -2.26 3.28", "rates": {"25 °C": {"free_energy_of_reaction_eV": 0.24}, "400 °C": {"free_energy_of_reaction_eV": 0.85}, "900 °C": {"free_energy_of_reaction_eV": 1.64}}}, "doubts": ["Some of these results are doubtful; see the notes after them."], "notes_on_the_results": {"doubts": ["With the gas taken from the path's start, the film relaxes to a form 0.44 eV over its first, so energies over the bare film may be too high by as much."]}}, {"cell": 2, "atoms_M_and_X": [99, 25], "chosen_for": "being typical", "outcome": "Once put beside the bond, the molecule falls apart with no barrier. It was let go from a structure that the potential had relaxed with the molecule held together, which is no minimum, and which r²SCAN+rVV10 at 400 eV puts about 1.2 eV over the free gas. M and X stay bonded in the products.", "over_the_free_gas_and_the_bare_film_eV": {"products": {"r²SCAN+rVV10": -0.54, "r²SCAN": -0.18, "rev-vdW-DF2": -0.3, "PBE0-D3(BJ)": -0.73}}, "r²SCAN+rVV10": {"zero-point_energies_to_add_eV": {"products": 0.16}, "film_relaxed_lower_by_eV": 0.04, "bare_film": {"M's_neighbours_Å": "O 2.20, O 2.22, O 2.27, O 2.31, O 2.32, O 2.44", "X's_neighbours_Å": "Y 2.22, Y 2.23, Y 2.24, Y 2.25", "angles_at_X_from_M_degrees": [104, 106, 135], "distances_Å": {"M–X": 2.22}, "Bader_charges": {"M": 2.21, "X": -1.44}, "gap_at_Γ_eV": {"r²SCAN+rVV10": 4.17, "PBE0-D3(BJ)": 5.95}}, "products": {"distances_Å": {"M–X": 2.38, "M–Y": 3.08, "Y–H": 2.08, "X–H": 0.98}, "Bader_charges": {"M": 2.2, "X": -1.4, "Y": -0.78, "H": 0.59}, "Y's_neighbours_Å": "Y 2.70, Y 2.76, Y 2.86, Y 2.99, Y 3.08", "other_bonds_changed": {"made": {"O–Y": 2, "Y–Cl(Y)": 4}, "parted": {"O–Y": 2}}, "gap_at_Γ_eV": {"r²SCAN+rVV10": 4.28, "PBE0-D3(BJ)": 6.06}}, "atoms_about_M_in_the_products_Å": "Y(M) 0.00 0.00 0.00; O 0.41 -0.80 1.94; O -1.70 -1.43 -0.49; O 1.83 -1.22 -0.56; O 1.09 1.75 1.05; O(X) 1.04 1.28 -1.73; O -1.68 1.73 0.24; H(H) 0.81 0.52 -2.30; Cl(Y) 0.04 -1.36 -2.77; Y 2.16 2.88 -0.41; Y 2.41 -2.94 -1.83; Y 3.35 0.35 -2.57; Y 0.48 2.62 -3.60; O -0.74 0.97 -4.35; O 2.75 -1.53 -3.66; O 2.12 1.22 -4.24; O -2.17 -2.79 -3.50; O 1.68 4.11 -2.35; Y -2.14 -0.72 -4.49; Y 1.15 -0.53 -5.16; Y -0.12 -3.71 -4.08", "rates": {"25 °C": {"free_energy_of_reaction_eV": 0.06}, "400 °C": {"free_energy_of_reaction_eV": 0.66}, "900 °C": {"free_energy_of_reaction_eV": 1.43}}}}, {"cell": 2, "atoms_M_and_X": [105, 38], "chosen_for": "being typical", "outcome": "Once put beside the bond, the molecule falls apart with no barrier. It was let go from a structure that the potential had relaxed with the molecule held together, which is no minimum, and which r²SCAN+rVV10 at 400 eV puts about 1.7 eV over the free gas. M and X stay bonded in the products.", "over_the_free_gas_and_the_bare_film_eV": {"products": {"r²SCAN+rVV10": -0.61, "r²SCAN": -0.24, "rev-vdW-DF2": -0.38, "PBE0-D3(BJ)": -0.79}}, "r²SCAN+rVV10": {"zero-point_energies_to_add_eV": {"products": 0.15}, "film_relaxed_lower_by_eV": 0.04, "bare_film": {"M's_neighbours_Å": "O 2.23, O 2.24, O 2.27, O 2.31, O 2.32, O 2.32", "X's_neighbours_Å": "Y 2.20, Y 2.23, Y 2.28, Y 2.29", "angles_at_X_from_M_degrees": [104, 110, 115], "distances_Å": {"M–X": 2.23}, "Bader_charges": {"M": 2.18, "X": -1.43}, "gap_at_Γ_eV": {"r²SCAN+rVV10": 4.17, "PBE0-D3(BJ)": 5.96}}, "products": {"distances_Å": {"M–X": 2.39, "M–Y": 3.15, "Y–H": 3.4, "X–H": 0.99}, "Bader_charges": {"M": 2.19, "X": -1.42, "Y": -0.77, "H": 0.62}, "Y's_neighbours_Å": "Y 2.65, Y 2.73, Y 2.76, Y 2.80, Y 3.15", "other_bonds_changed": {"made": {"O–Y": 3, "Y–Cl(Y)": 4}, "parted": {"O–Y": 6}}, "gap_at_Γ_eV": {"r²SCAN+rVV10": 4.41, "PBE0-D3(BJ)": 6.2}}, "atoms_about_M_in_the_products_Å": "Y(M) 0.00 0.00 0.00; O -1.43 1.65 -0.25; O 0.83 -0.93 -1.85; O 1.99 -0.80 0.75; O -0.68 -0.38 2.21; O 1.21 1.85 -0.82; O(X) -1.49 -1.85 -0.22; H(H) -2.05 -1.80 0.59; Cl(Y) -2.02 -0.22 -2.41; Y -0.64 -2.65 -2.44; Y -1.43 2.45 -2.40; Y -0.97 -3.87 0.73; O -2.38 -2.75 2.14; Y -2.61 -0.95 3.28; Y -3.98 -1.88 -1.78; O -1.61 -4.51 -1.30; Y -1.20 0.05 -5.04; O -2.75 -2.93 -3.32; O -2.66 1.76 -4.21; O -4.72 -2.93 -0.05", "rates": {"25 °C": {"free_energy_of_reaction_eV": -0.02}, "400 °C": {"free_energy_of_reaction_eV": 0.58}, "900 °C": {"free_energy_of_reaction_eV": 1.34}}}}, {"cell": 3, "atoms_M_and_X": [95, 14], "chosen_for": "a low top", "outcome": "Once put beside the bond, the molecule falls apart with no barrier. It was let go from a structure that the potential had relaxed with the molecule held together, which is no minimum, and which r²SCAN+rVV10 at 400 eV puts about 0.4 eV over the free gas. M and X stay bonded in the products.", "over_the_free_gas_and_the_bare_film_eV": {"products": {"r²SCAN+rVV10": -1.22, "r²SCAN": -0.88, "rev-vdW-DF2": -0.95, "PBE0-D3(BJ)": -1.49}}, "r²SCAN+rVV10": {"zero-point_energies_to_add_eV": {"products": 0.16}, "bare_film": {"M's_neighbours_Å": "O 2.19, O 2.22, O 2.22, O 2.25, O 2.32, O 2.83", "X's_neighbours_Å": "Y 2.19, Y 2.22, Y 2.25", "angles_at_X_from_M_degrees": [113, 124], "distances_Å": {"M–X": 2.19}, "Bader_charges": {"M": 2.19, "X": -1.46}, "gap_at_Γ_eV": {"r²SCAN+rVV10": 4.2, "PBE0-D3(BJ)": 5.98}}, "products": {"distances_Å": {"M–X": 2.39, "M–Y": 2.81, "Y–H": 2.27, "X–H": 0.98}, "Bader_charges": {"M": 2.2, "X": -1.39, "Y": -0.8, "H": 0.6}, "Y's_neighbours_Å": "Y 2.65, Y 2.81, Y 2.97, Y 3.27", "other_bonds_changed": {"made": {"O–Y": 3, "Y–Cl(Y)": 2}, "parted": {"O–Y": 1}}, "gap_at_Γ_eV": {"r²SCAN+rVV10": 4.16, "PBE0-D3(BJ)": 5.94}}, "atoms_about_M_in_the_products_Å": "Y(M) 0.00 0.00 0.00; O -1.12 -1.33 -1.34; O 1.11 1.37 -1.32; O -1.91 -0.40 1.07; O -0.80 1.99 0.68; O(X) 1.47 -1.67 0.87; H(H) 2.08 -1.19 1.46; Cl(Y) 1.20 0.65 2.46; O -1.65 1.61 -1.90; Y 2.87 -2.48 -0.79; Y 0.62 -3.13 2.47; Y 3.75 1.36 2.52; O -0.53 1.69 4.41; O 4.24 -0.77 2.39; Y 0.55 -0.13 5.26; O 2.61 -3.47 3.24", "rates": {"25 °C": {"free_energy_of_reaction_eV": -0.62}, "400 °C": {"free_energy_of_reaction_eV": -0.02}, "900 °C": {"free_energy_of_reaction_eV": 0.75}}}}, {"cell": 3, "atoms_M_and_X": [95, 32], "chosen_for": "a low top", "outcome": "Once put beside the bond, the molecule falls apart with no barrier. It was let go from a structure that the potential had relaxed with the molecule held together, which is no minimum, and which r²SCAN+rVV10 at 400 eV puts about 0.4 eV over the free gas.", "over_the_free_gas_and_the_bare_film_eV": {"products": {"r²SCAN+rVV10": -1.37, "r²SCAN": -1.02, "rev-vdW-DF2": -1.09, "PBE0-D3(BJ)": -1.62}}, "r²SCAN+rVV10": {"zero-point_energies_to_add_eV": {"products": 0.16}, "bare_film": {"M's_neighbours_Å": "O 2.19, O 2.22, O 2.22, O 2.25, O 2.32, O 2.83", "X's_neighbours_Å": "Y 2.14, Y 2.20, Y 2.32", "angles_at_X_from_M_degrees": [96, 131], "distances_Å": {"M–X": 2.32}, "Bader_charges": {"M": 2.19, "X": -1.45}, "gap_at_Γ_eV": {"r²SCAN+rVV10": 4.2, "PBE0-D3(BJ)": 5.98}}, "products": {"distances_Å": {"M–X": 3.41, "M–Y": 2.95, "Y–H": 2.02, "X–H": 0.98}, "Bader_charges": {"M": 2.17, "X": -1.42, "Y": -0.79, "H": 0.62}, "Y's_neighbours_Å": "Y 2.65, Y 2.95, Y 2.97, Y 3.21", "other_bonds_changed": {"made": {"O(X)–Y": 1, "O–Y": 1, "Y–Cl(Y)": 2}, "parted": {"O–Y": 1}}, "gap_at_Γ_eV": {"r²SCAN+rVV10": 4.27, "PBE0-D3(BJ)": 6.03}}, "atoms_about_M_in_the_products_Å": "Y(M) 0.00 0.00 0.00; O -1.29 -1.17 -1.24; O 1.00 -1.76 0.73; O 1.07 1.66 -1.01; O -1.83 0.12 1.25; O 1.60 -0.95 -1.97; O -1.60 1.79 -1.43; Cl(Y) 1.30 0.39 2.62; H(H) 0.99 2.18 1.74; O(X) 0.50 3.00 1.55; Y -0.07 3.61 -0.55; O 3.58 2.14 0.74; O -0.47 -1.34 4.15; Y -1.23 3.26 2.95; Y 3.67 1.56 2.75; O 1.12 5.22 0.12; Y 0.50 0.15 5.46; O 2.64 3.25 3.85; Y 1.91 4.87 2.27; O 0.14 4.77 3.82", "rates": {"25 °C": {"free_energy_of_reaction_eV": -0.76}, "400 °C": {"free_energy_of_reaction_eV": -0.16}, "900 °C": {"free_energy_of_reaction_eV": 0.61}}}}], "run_times": ["r²SCAN+rVV10 relaxation of the film alone, in VASP, 3 runs (105 atoms): 367 to 1,310 s each on 16 vCPUs (AMD EPYC, Intel Xeon).", "a search for the reaction's paths with the learned potential PET-MAD and D3(BJ), 3 runs (107 atoms): 4,129 to 4,672 s each on 8 vCPUs (AMD EPYC).", "r²SCAN+rVV10 search for the saddle and its two sides, in VASP, with the learned potential PET-MAD choosing the steps, 6 runs (107 atoms): 832 to 5,538 s each on 16 vCPUs (AMD EPYC, Intel Xeon).", "r²SCAN+rVV10 relaxation of the products, in VASP, with the learned potential PET-MAD choosing the steps, 6 runs (107 atoms): 251 to 1,140 s each on 16 vCPUs (AMD EPYC).", "r²SCAN+rVV10 relaxation of the film once the gas is taken out, in VASP, with the learned potential PET-MAD choosing the steps, 7 runs (105 atoms): 936 to 1,476 s each on 16 vCPUs (AMD EPYC, Intel Xeon).", "single points in r²SCAN+rVV10, then rev-vdW-DF2, then r²SCAN, then PBE0-D3(BJ), in VASP, 12 runs (2 to 107 atoms): 176 to 3,832 s each on 16 vCPUs (AMD EPYC, Intel Xeon).", "r²SCAN+rVV10 vibrations of the reacting atoms, by finite differences, in VASP, 12 runs (105 to 107 atoms): 1,203 to 3,037 s each on 16 vCPUs (AMD EPYC, Intel Xeon).", "r²SCAN+rVV10 single points with no spin, opposed spins and as a triplet, in VASP, 6 runs (107 atoms): 829 to 2,014 s each on 16 vCPUs (AMD EPYC, Intel Xeon).", "r²SCAN+rVV10 relaxation and vibrations of the free gas, in VASP (2 atoms): 303 s on 16 vCPUs (Intel Xeon)."]}